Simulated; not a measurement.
{"film": "amorphous In–Sn–Zn oxide (In:Sn:Zn = 3:1:2)", "defect": "one added H", "series": "Added H atoms in amorphous In–Sn–Zn oxide (In:Sn:Zn = 3:1:2), from site to site", "method": "Plane-wave PAW DFT in our DFT code, at the one k-point (¼, ¼, ¼) and at the film's own fixed lattice. r²SCAN found the structures, with the middle of a smooth cutoff at 330 eV in the searches and then at 540 eV. HSE06, DD-PBE0 and HISS are single points at those structures, at 510 eV. DD-PBE0 has 1/ε∞ = 0.251 of exact exchange, by the film's calculated ε∞, and HISS is a double range-separated hybrid. An even number of electrons was relaxed without spin, and then tested for a lower magnetic state in r²SCAN, but in the hybrids only at saddles with a narrow gap. \"HSE06, relaxed\" is no single point, but has each structure converged again in HSE06. At each charge DFT relaxed starting structures about the site, and for a full shell that stayed there a learned potential proposed more. The lowest form at the site was taken, which needn't be the lowest in the cell. Where hops were searched, it then settled, step by step, into any lower minimum that it reaches with its electrons kept, either over less than 0.2 eV or, if that minimum is no hop away, by a way no higher than its lowest hop. Values are for the settled form unless they say otherwise. H was searched throughout one sphere, of radius 3.5 Å about an O, so its forms lie at different places. At +1 it's a hydroxyl. At −1 it was searched as H⁻ on metal, and separately as a hydroxyl beside two electrons that metals trap within 4.2 Å of the H, and a level takes the lower of those in each method unless it says otherwise. That second search mostly began by drawing two metals together as the O between them made way, or by making room for a lone pair on any Sn, Sb or Ge. It had no learned potential, hops or settling, so how fast its form arises is unknown, and charge 0 wasn't started from it. A formation energy has the Fermi level at the conduction edge, counts O from ½O₂ and H from ½H₂ at rest, and has Kumagai and Oba's correction for a charge's images. A level (q/q′) is the Fermi level at which those charges tie. Levels are counted from the same method's conduction edge in the perfect cell, with its atoms at rest, so a negative one is in the gap and a positive one in the band. That edge is at Γ, from a 2×2×2 mesh. Electrons that spread over more than a quarter of the atoms are the band's, and give no value. Atoms' shares and charges, lengths and harmonic wavenumbers are r²SCAN's. A free energy adds the ideal gas and three modes for each atom that comes or goes, and no other change in the film's vibrations or edges. To see whether the glass itself had relaxed, each full shell's form was undone, with any missing O put back in the best of up to 25 holes. A form one hop away wasn't, and may include such a gain. It's the end of one of the lowest few hops, and others may end lower. A metal counts as bonded to O and to H within 2.65 and 2.45 Å for In, 2.6 and 2.35 Å for Sn and 2.5 and 2.25 Å for Zn. A bond to O is broken or made if it passes that by 0.15 Å on both sides. Coordinates are in Å from the O, the vacant site, the H or the middle of two H.", "film's_making": "The film is modelled by 6 cubic and periodic cells of 145 atoms, with no surface and no hydrogen of their own. They're fully oxidised (In at +3, Sn at +4, Zn at +2), so no cation dopes them, and they have no carriers. A learned potential cooled each from a melt, at 30 K/ps from 1,900 to 700 K, at no pressure. Its cations began mixed at random, and cells so small can't show whether they would separate. r²SCAN relaxed the cells to zero pressure, though a cube keeps a shear stress, mostly of 1 to 2 GPa, and aged them: it put a vacancy (neutral, and +2) or a proton at each O, or a hydride beside each metal atom, relaxed, undid that and relaxed again, and kept forms that were over 0.04 eV lower with no O–O or metal–metal bond. A wider search can still find lower ones. A sputtered or ALD film isn't made so, and its structure may differ.", "known_errors": "A random sample of defects was repeated, across some tens of amorphous oxides of In or Sn with various other cations. At the same structures, 34 r²SCAN levels differed in VASP by 0.03 eV, and 70 formation energies by 0.05 (root mean squares; 2 and 4% of the gap). From each method's conduction edge, 136 levels lay on average 0.53 eV higher in r²SCAN than in the RPA with G₀W₀'s edge, and 0.38 higher in HSE06 (20 and 14% of G₀W₀'s gap). DD-PBE0's and HISS's differed from the RPA's by 2 and 4% of it (root mean squares), though their gaps are 19 and 23% wider. None of those was a one-electron level, or that of a hydroxyl's own search. At 16 sites in ten oxides with other cations than In, Ga and Zn, about 50% more starts were added to r²SCAN's search for a hydroxyl at −1. Fourteen kept their energy within 0.05 eV. One came out 0.09 eV higher, and one 0.74 lower, which lowers its level by about a third of r²SCAN's gap. The following tests are of the same methods in amorphous In–Ga–Zn oxides. At 34 sites r²SCAN's search was repeated with twice the effort and another seed. Of their 60 forms, 49 kept their energy within 0.05 eV. Seven came out lower, by up to 0.4 eV (about 30% of r²SCAN's gap), and four higher, by up to 0.75. Forms in five compositions were relaxed again in cells eight times as large, in r²SCAN at the lower cutoff and with no new search. Some bare vacancies then gave their electrons to the band, and fell by 0.4 to 1.5 eV (30% of r²SCAN's gap or more), so the small cell can hold forms that a film wouldn't. They were all three neutral ones whose filled level lay within 0.3 eV of the conduction edge, three of 13 from there to 0.7, and seven of nine at +1 within 0.6, but none of 13 deeper forms. With electrons kept at the defect, 39 levels moved by 0.05 eV (root mean square; 4% of that gap), and 81 formation energies by 0.06, but 20 others, in which more than five atoms move over 0.5 Å, by 0.18 (15%). Those tests were made before the hydroxyl was searched at −1. With about twice the starts its energy stayed within 0.05 eV at 17 of 24 sites, fell at six, by up to 0.3 eV (about 25% of r²SCAN's gap), and rose at one, by 0.4. A site then also starts from the whole cell's other minima, which lowered about one in eight, by a median of 0.3 eV and up to 1.2. Others may be missed by as much. In cells eight times as large, 20 forms with two electrons trapped beside one H were relaxed again too. Five of the nine whose filled level lay over r²SCAN's conduction edge or within 0.3 eV of it gave them to the band, but none of 11 deeper ones. With their electrons kept, their levels moved by 0.05 eV (root mean square; 3% of r²SCAN's gap). With the hydroxyl, 13 r²SCAN levels differed in VASP by 0.02 eV (2% of the gap), and 11 lay on average 0.57 eV over the RPA's, HSE06's 0.36 over, DD-PBE0's 0.04 under and HISS's 0.06 over (19, 12, 1 and 2% of G₀W₀'s gap). The correction for images puts its whole charge at the H, which by a model of two point charges lowers its level by about 0.02 eV.", "lab_check": "Nothing that this method gives for defects in this film has been checked against measurements. Against six measured amorphous oxides with Sn or Mg, HSE06's gaps were on average 31% too narrow, and HISS's and DD-PBE0's 12 and 15% off (root mean squares). What follows is of the same method in oxides of In, Ga and Zn alone. We found no measured thermodynamic level or formation energy of this defect in an amorphous film, so those and their trends with composition are unchecked. r²SCAN and HSE06 make H a shallow donor in crystalline ZnO, In₂O₃ and β-Ga₂O₃, as H or muonium is observed to be, while DD-PBE0 and HISS put its (+1/−1) level 0.3 eV under β-Ga₂O₃'s conduction edge. In dense amorphous InGaZnO₄ each method makes the lowest H⁺ stabler than the lowest H⁻ up to the conduction edge, in all eight cells, and in HSE06 no neutral atom was stable at any of 58 sites, as measured carriers and muons imply. A hydroxyl beside two trapped electrons, which was searched after that check, is stabler than the cell's lowest H⁺ at the edge in one of them in DD-PBE0 and HISS, and in none in r²SCAN or HSE06. With no bar set, H⁻'s filled level there (at the 50 or so sites where it stood out from the valence band) was on average 27% shallower in HSE06 than a measured state that grows with H but may be OH's, and 3 to 6% deeper in HISS and DD-PBE0. Five of hydrogen's harmonic wavenumbers in crystalline ZnO and In₂O₃ were 5.3% from measured ones in r²SCAN (root mean square, with the stretches' anharmonicity taken out), which just misses our bar of 5%. HSE06's gap of amorphous InGaZnO₄ is 21% under measured ones, and DD-PBE0's and HISS's are 8 to 9% over.", "cell": {"atoms": "In30 Sn10 Zn20 O85", "side_Å": 12.31, "film's_density_g/cm³": 6.55}, "site": "cell 6, site 136, an O that was chosen at random, apart from its cell's others", "cell's_gap_eV": {"r²SCAN": 0.92, "HSE06": 1.98, "DD-PBE0": 2.68, "HISS": 2.88, "HSE06, relaxed": 2.06}, "calculated_static_permittivity_in_the_correction": 14.7, "charges": [{"charge": "+1", "starting_structures": "57, of which 10 went to another place or bonding", "hydrogen_is": "a hydroxyl", "hydrogen": [{"nearest_O_Å": 0.977, "next_O_Å": 2.03, "between_those_O_Å": 2.93, "nearest_O's_metals": "Sn at 2.16 Å (6 O), In at 2.24 Å (6 O), In at 2.48 Å (6 O)", "Bader_charge_e": 0.61}], "from_the_chosen_site_Å": 3.3, "film's_change": {"furthest_move": "O by 0.24 Å"}, "atoms_within_3.5_Å_xyz": "H 0.00 0.00 0.00; O -0.46 -0.65 -0.57; O 1.68 0.77 0.83; O -1.44 1.73 1.29; In 1.05 -1.17 -2.13; Sn -0.54 -2.61 0.33; Zn -2.67 0.13 1.04; O 1.02 -2.15 1.63; O 1.40 0.92 -2.36; O -1.83 -1.64 1.61; In 0.57 2.27 1.83; Zn -1.25 2.73 -0.32; Sn 1.93 -0.48 2.45; O 0.95 -3.02 -1.02; O 2.96 -1.16 -1.01; In -2.37 -1.19 -2.05; O 0.35 0.49 3.36; In 3.22 0.97 -0.74", "H's_wavenumbers_cm⁻¹": [3531, 870, 732], "formation_energy_eV": {"r²SCAN": -1.39, "HSE06": -1.25, "DD-PBE0": -0.95, "HISS": -0.96, "HSE06, relaxed": -1.2}, "of_which_the_images'_correction_in_r²SCAN_eV": 0.1, "to_add_for_a_free_energy_eV": {"for its H, against 0.05 bar of H₂": {"250 °C": 0.56}}}, {"charge": "0", "searched_without": "any start from the hydroxyl beside trapped electrons, which with one electron may be a form too, and the lowest", "starting_structures": "2, of which 1 trapped their charge elsewhere in the film and 1 gave electrons to the conduction band", "no_form": "r²SCAN found none here, and the hybrids weren't tried."}, {"charge": "−1", "searched_as": "H⁻ on metal", "starting_structures": "45, of which 18 gave electrons to the conduction band and 4 went to another place or bonding", "hydrogen_is": "H on metal", "hydrogen": [{"nearest_O_Å": 2.466, "its_metals": "Sn at 1.80 Å (5 O), In at 2.07 Å (5 O)", "Bader_charge_e": -0.42}], "from_the_chosen_site_Å": 2.93, "film's_change": {"furthest_move": "O by 1.74 Å", "move_over_0.5_Å": "3 O and 1 Zn", "bonds_broken": "2 In–O, 1 Sn–O and 1 Zn–O", "bonds_made": "3 In–O and 1 Zn–O"}, "atoms_within_3.5_Å_xyz": "H 0.00 0.00 0.00; Sn 0.48 -0.78 1.55; In -1.43 0.23 -1.48; O 1.79 1.69 -0.05; O 1.60 -1.05 -1.85; O -1.15 0.25 2.43; O -0.90 -2.27 1.21; O -2.78 0.06 0.19; O -0.84 2.28 -1.70; O 2.10 -1.89 0.93; O -1.61 -1.88 -1.68; Zn 2.85 0.38 -0.95; O 1.85 0.31 2.55; O -0.31 0.07 -3.38; Sn -2.64 -1.24 1.77; In 0.48 3.43 -0.32", "H's_wavenumbers_cm⁻¹": [1571, 833, 668], "highest_filled_Kohn–Sham_level_with_over_8%_on_H,_where_near_or_over_the_valence_edge_eV": {"HISS": -2.96}, "formation_energy_eV": {"r²SCAN": 1.73, "HSE06": 1.69, "DD-PBE0": 1.37, "HISS": 1.32, "HSE06, relaxed": 1.65}, "of_which_the_images'_correction_in_r²SCAN_eV": 0.07, "a_lower_form_one_hop_away": {"hop": "from H on metal to a hydroxyl", "barrier_in_r²SCAN_eV": 0.59, "formation_energy_eV": {"r²SCAN": 1.6, "HSE06": 1.43, "DD-PBE0": 1.12, "HISS": 1.16, "HSE06, relaxed": 1.4}}, "to_add_for_a_free_energy_eV": {"for its H, against 0.05 bar of H₂": {"100 °C": 0.31}}}, {"charge": "−1", "searched_as": "a hydroxyl beside two trapped electrons", "starting_structures": "127, of which 20 went to another place or bonding, 86 gave electrons to the conduction band and 4 trapped their charge elsewhere in the film", "hydrogen_is": "a hydroxyl", "hydrogen": [{"nearest_O_Å": 1.059, "next_O_Å": 1.29, "between_those_O_Å": 2.35, "nearest_O's_metals": "In at 2.16 Å (6 O), In at 2.17 Å (7 O), In at 2.28 Å (6 O)", "Bader_charge_e": 0.63}], "trapped_electrons": {"of_the_highest_filled_level": "Sn with 4 O has 18% (and gains 0.85 e), Zn with 3 O has 13% (and gains 0.28 e)", "closest_of_those_metals": "Sn–Zn at 2.60 Å, against 3.31 in the perfect film"}, "from_the_chosen_site_Å": 3.45, "film's_change": {"furthest_move": "O by 2.53 Å", "move_over_0.5_Å": "3 O", "bonds_broken": "2 In–O, 1 Sn–O and 2 Zn–O", "bonds_made": "5 In–O and 1 Zn–O"}, "atoms_within_3.5_Å_xyz": "H 0.00 0.00 0.00; O -0.21 0.30 1.00; O 0.08 -0.34 -1.24; In 0.87 2.18 0.86; Sn -1.43 0.79 -1.95; In 1.07 -1.05 2.10; O -0.92 2.36 -0.62; In -2.07 -0.97 1.29; O 1.94 -1.76 0.30; In 0.33 -2.58 -0.87; O -0.63 -2.53 1.08; O -2.70 -0.51 -0.76; Zn 1.42 -0.29 -2.63; O 2.02 0.82 2.25; O -0.73 -0.72 3.28; O 2.28 2.41 -0.91", "H's_wavenumbers_cm⁻¹": [1976, 1340, 1282], "trapped_electrons'_Kohn–Sham_level_eV": {"r²SCAN": -0.47, "HSE06": -1.13, "DD-PBE0": -1.81, "HISS": -1.75, "HSE06, relaxed": -1.19}, "formation_energy_eV": {"r²SCAN": 1.07, "HSE06": 0.93, "DD-PBE0": 0.62, "HISS": 0.7, "HSE06, relaxed": 0.88}, "of_which_the_images'_correction_in_r²SCAN_eV": 0.09, "to_add_for_a_free_energy_eV": {"for its H, against 0.05 bar of H₂": {"100 °C": 0.4}}, "relaxed_at_+1,_in_r²SCAN_at_the_lower_cutoff": {"over_the_form_given_at_+1_eV": 2.82, "film's_furthest_atom_from_its_first_place_Å": 2.86}}], "level_(+1/−1)_from_the_conduction_edge_eV": {"r²SCAN": 1.23, "HSE06": 1.09, "DD-PBE0": 0.79, "HISS": 0.83, "HSE06, relaxed": 1.04}, "that_level_with_each_form_at_−1_eV": {"searched as H⁻ on metal": {"r²SCAN": 1.56, "HSE06": 1.47, "DD-PBE0": 1.16, "HISS": 1.14, "HSE06, relaxed": 1.43}, "searched as a hydroxyl beside two trapped electrons": {"r²SCAN": 1.23, "HSE06": 1.09, "DD-PBE0": 0.79, "HISS": 0.83, "HSE06, relaxed": 1.04}}, "that_level_with_the_lower_forms_one_hop_away_eV": {"r²SCAN": 1.23, "HSE06": 1.09, "DD-PBE0": 0.79, "HISS": 0.83, "HSE06, relaxed": 1.04}, "stable_charge_at_the_conduction_edge,_before_any_hop": {"r²SCAN": "+1", "HSE06": "+1", "DD-PBE0": "+1", "HISS": "+1", "HSE06, relaxed": "+1"}, "those_methods_agree_on_it": true, "notes": ["In the first form at −1, the film doesn't go back once the defect is undone, but in r²SCAN stays 0.67 eV over where it began.", "In the second form at −1, the film doesn't go back once the defect is undone, but in r²SCAN stays 2.67 eV over where it began."], "note_on_the_runs": "A run of rough relaxations has up to four, with the time of all and the steps of the longest.", "run_times": ["rough r²SCAN relaxations of a search, in our DFT code, 66 runs (145 to 146 atoms): 48 to 2,736 s each on 4 vCPUs (AMD EPYC, Intel Xeon).", "relaxations with a learned potential, and not DFT, 2 runs (146 atoms): 6 to 7 s each on one shared H100.", "r²SCAN relaxation and single point, in our DFT code, 6 runs (145 to 146 atoms): 118 to 574 s each on 8 vCPUs (AMD EPYC, Intel Xeon).", "single points in HSE06, DD-PBE0, HISS, with the search for lower states, in our DFT code, 4 runs (145 to 146 atoms): 40 to 61 s each on one H100.", "HSE06 relaxation and single point, in our DFT code, 4 runs (145 to 146 atoms): 21 to 28 s each on one H100.", "r²SCAN force constants by finite differences, in our DFT code, 3 runs (146 atoms): 298 to 611 s each on 8 vCPUs (AMD EPYC, Intel Xeon).", "the molecule H₂ in each method, in our DFT code (2 atoms): 128 s on 8 vCPUs (AMD EPYC).", "single points in r²SCAN, HSE06, DD-PBE0, HISS, with the search for lower states, in our DFT code (145 atoms): 105 s on one H100.", "single points in HSE06, with the search for lower states, in our DFT code (145 atoms): 34 s on one H100."]}